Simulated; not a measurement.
{"formula": "Ca2InSbN", "space_group": "P4/mmm", "property": "orbital make-up of the electronic states", "method": {"name": "r²SCAN, with Löwdin's projections of the states", "program": "our DFT code", "known_error": "In our tests on 61 crystals, our DFT code and VASP agreed within 0.05 eV on a centre and 1 point on a share nine times in ten, but another choice of orbitals often changes a share by 10 to 60% of itself, and typically moves a centre by 0.1 eV, or by 0.3 for an early metal's d and 0.7 for a metal's p."}, "notes": ["Our DFT code projects the states on free atoms' orbitals, made orthogonal by Löwdin's method, and our own script averages over energy, so counts and shares are approximate.", "A shell's centre is the mean energy of the middle 80% of its filled states, over all its element's atoms, and its marks are the means around their 10% and 90% points. Its count includes its share of the bonds, so a formally empty shell has one too.", "What a shell has below the lowest energy that is counted, as in the 2s bands of N, O and F, is left out, so its count can be short.", "Energies are from the Fermi level, and states are counted down to −12 eV, or −17 for In 5s and Sb 5s. A shell may have gaps between its marks, so its centre is a mean and needn't be a level. Weight in a distant band can pull a mark far out, and the centre too.", "Densities of states are of both spins, and are converged to about 5%, except beside narrow peaks and in dips. Those at the Fermi level are averaged over about 0.1 eV, so beside a steep edge they take in its tail.", "The rest of the states lies in shells that aren't named, such as most elements' outer s, or in no orbital, as between the atoms. Most metals' empty p shells aren't projected on, so their neighbours' counts and shares take in part of that weight.", "The empty d shell of Ca is projected on for the shares, and not for the counts.", "The d shell of Ca is wide enough to take in part of the neighbours' states, so its weight at the Fermi level can be too high.", "These states are calculated without spin–orbit coupling, which would split In 5p and Sb 5p."], "values": {"filled_shells": {"In 5s": {"electrons_per_atom": 1.4, "centre_eV": -5.25, "lower_mark_eV": -9.5, "upper_mark_eV": -0.6}, "In 5p": {"electrons_per_atom": 1.5, "centre_eV": -3.83, "lower_mark_eV": -8.6, "upper_mark_eV": -1.5}, "Sb 5s": {"electrons_per_atom": 1.7, "centre_eV": -9.59, "lower_mark_eV": -9.9, "upper_mark_eV": -6.8}, "Sb 5p": {"electrons_per_atom": 4.4, "centre_eV": -2.61, "lower_mark_eV": -4.5, "upper_mark_eV": -1.5}, "N 2p": {"electrons_per_atom": 4.5, "centre_eV": -3.06, "lower_mark_eV": -5.4, "upper_mark_eV": -1.8}}, "states_at_the_fermi_level_per_eV_per_atom": 0.15, "mean_states_per_eV_per_atom_in_ranges_from_the_fermi_level": {"−1.5 to 0 eV": 0.14, "−0.3 to 0 eV": 0.16, "0 to 0.3 eV": 0.17, "0 to 1.5 eV": 0.28}, "shares_at_the_fermi_level_percent": {"In 5s": 24, "In 5p": 20, "Ca 3d": 17, "N 2p": 15, "Sb 5p": 14, "Sb 5s": 3, "the rest": 9}, "states_at_the_fermi_level_per_eV_per_atom_of_its_element": {"Ca 3d": 0.064, "In 5s": 0.18, "In 5p": 0.15, "Sb 5s": 0.019, "Sb 5p": 0.11, "N 2p": 0.11}}, "structure": {"cell": {"a": 4.903, "c": 4.619}, "sites": [["Ca", "2e", 0, 0.5, 0.5], ["In", "1a", 0, 0, 0], ["Sb", "1c", 0.5, 0.5, 0], ["N", "1b", 0, 0, 0.5]], "relaxed_in": "r²SCAN", "starting_structure": "a calculated one from the Alexandria database"}, "ground_state": {"method": "r²SCAN", "program": "our DFT code", "energy_above_hull_meV_per_atom": 99, "magnetic_order": "none"}, "notes_on_the_results": {"notes": ["Within 1.5 eV of the Fermi level the density of states, per eV and atom and averaged over about 0.1 eV, is highest (0.36) at +1.15 eV. Within 1.5 eV of the Fermi level it is lowest (0.10) at −1.15 eV."]}, "run_times": {"this_property": ["Our DFT code, r²SCAN single point with density of states, 2 runs (5 atoms, 392 k-points, 14×14×14 k-mesh for the density of states): 24 to 25 s each on 4 vCPUs (AMD EPYC).", "Of these, the runs added for the analysis of the shells (methods run: r²SCAN) used 96 vCPU-seconds.", "Of these, the runs added for the analysis of the Fermi level (methods run: r²SCAN) used 1.7 vCPU-minutes.", "A calculation may also rest on runs that weren't added for it."]}}